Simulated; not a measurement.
{"formula": "RbLiBa2I6", "space_group": "R3", "property": "orbital make-up of the electronic states", "method": {"name": "r²SCAN+rVV10, with Löwdin's projections of the states", "program": "our DFT code", "known_error": "In our tests on 61 crystals, our DFT code and VASP agreed within 0.05 eV on a centre and 1 point on a share nine times in ten, but another choice of orbitals often changes a share by 10 to 60% of itself, and typically moves a centre by 0.1 eV, or by 0.3 for an early metal's d and 0.7 for a metal's p."}, "notes": ["Our DFT code projects the states on free atoms' orbitals, made orthogonal by Löwdin's method, and our own script averages over energy, so counts and shares are approximate.", "A shell's centre is the mean energy of the middle 80% of its filled states, over all its element's atoms, and its marks are the means around their 10% and 90% points. Its count includes its share of the bonds, so a formally empty shell has one too.", "Energies are from the valence-band top, and states are counted down to −17 eV. A shell may have gaps between its marks, so its centre is a mean and needn't be a level. Weight in a distant band can pull a mark far out, and the centre too.", "The shares of the highest filled and the lowest empty state are means over any states that are degenerate with them. Those within 0.3 eV can differ, since a flatter band nearby can outweigh that state.", "The rest of the states lies in shells that aren't named, such as most elements' outer s, or in no orbital, as between the atoms. At the lowest empty state it is so large that the named shells are a poor description. Most metals' empty p shells aren't projected on, so their neighbours' counts and shares take in part of that weight.", "The empty d shell of Ba is projected on for the shares, and not for the counts.", "The d shell of Ba is wide enough to take in part of the neighbours' states, so its weight in the filled states can be too high.", "These states are calculated without spin–orbit coupling, which would split Ba 5p, I 5p and Rb 4p.", "The remaining notes are on the crystal's structure and ground state.", "The gap of a halide in r²SCAN+rVV10 is typically 25 to 35% too narrow, by our tests.", "With spin–orbit coupling a gap in r²SCAN+rVV10 is usually too narrow, so it needn't be nearer the real one than the gap without."], "values": {"filled_shells": {"Rb 4p": {"electrons_per_atom": 6.0, "centre_eV": -9.44, "lower_mark_eV": -9.7, "upper_mark_eV": -9.4}, "Ba 5p": {"electrons_per_atom": 6.0, "centre_eV": -12.02, "lower_mark_eV": -12.2, "upper_mark_eV": -11.0}, "I 5p": {"electrons_per_atom": 5.7, "centre_eV": -0.77, "lower_mark_eV": -1.6, "upper_mark_eV": -0.2}}, "shares_within_0.3_eV_of_the_valence_band_top_percent": {"I 5p": 97, "Ba 5d": 2, "the rest": 2}, "shares_within_0.3_eV_of_the_conduction_band_bottom_percent": {"Ba 5d": 78, "I 5p": 3, "the rest": 19}, "shares_of_the_highest_filled_state_percent": {"I 5p": 98, "Ba 5d": 1, "the rest": 2}, "shares_of_the_lowest_empty_state_percent": {"Ba 5d": 10, "I 5p": 1, "the rest": 89}}, "structure": {"cell": {"a": 8.512, "c": 22.462}, "sites": [["Rb", "3a", 0, 0, 0], ["Li", "3a", 0, 0, 0.4868], ["Ba", "3a", 0, 0, 0.2906], ["Ba", "3a", 0, 0, 0.8019], ["I", "9b", 0.0142, 0.3758, 0.2283], ["I", "9b", 0.0058, 0.7213, 0.4026]], "relaxed_in": "r²SCAN+rVV10", "starting_structure": "a calculated one from the Alexandria database"}, "ground_state": {"method": "r²SCAN+rVV10", "program": "our DFT code", "energy_above_hull_meV_per_atom": 100, "magnetic_order": "none"}, "notes_on_the_results": {"notes": ["The highest energy at which Rb 4p holds most of the states is −9.40 eV, and the next band begins 7.50 eV above that. The highest energy at which Ba 5p holds most of the states is −11.95 eV, and the next band begins 0.80 eV above that."]}, "run_times": {"this_property": ["Our DFT code, r²SCAN+rVV10 single point with density of states, 2 runs (10 atoms, 4×4×4 k-mesh, 8×8×8 k-mesh for the density of states): 78 to 88 s each on 16 vCPUs (Intel Xeon).", "Of these, the runs added for the analysis of the shells (methods run: r²SCAN+rVV10) used 21 vCPU-minutes.", "Of these, the runs added for the analysis of the band edges (methods run: r²SCAN+rVV10) used 23 vCPU-minutes.", "A calculation may also rest on runs that weren't added for it."]}}